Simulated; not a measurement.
{"formula": "Y2Ir2O7", "space_group": "Fd-3m", "property": "dilute substitutional solute", "of": {"solute": "S"}, "method": {"name": "r²SCAN supercell, relaxed in a fixed cell and corrected for its strain", "program": "dft", "known_error": "In pure non-magnetic metals, plain r²SCAN missed 22 measured heats of solution by 0.13 eV on average and up to 0.5, 32 changes of volume by 0.6 Å³ and up to 3.8, with transition metals' the worst, and 18 bindings with a vacancy by 0.07 eV and up to 0.2, and all three heats at saturation were 0.3 to 0.7 eV too high; no compound was checked; no magnet was checked in this functional."}, "notes": ["One atom of S took the place of one of Ir or O or Y in a ferromagnetic supercell of 88 atoms that repeats every 10.2 Å, and the atoms were relaxed in the fixed cell. Each of four unlike sites was calculated.", "An element's sites are numbered in the order in which the structure lists them.", "The values leave out spin–orbit coupling.", "The remaining notes are on the crystal's structure and ground state.", "Without a U, r²SCAN can turn an insulating oxide or halide with moments into a metal.", "The magnetic orders were compared without spin–orbit coupling, which is strong on Ir, and can change which is lowest.", "r²SCAN can give a metal moments that are too large, or that the real one lacks, and can choose the wrong order."], "caution": "Some of these results are doubtful; see the notes after them.", "values": {"replaces": "Ir", "heat_of_solution_from_its_element_eV": 1.38, "chemical_potential_of_the_replaced_atom_for_that_heat_from_its_element_eV": -0.79, "replaces_at_saturation": "O", "site_at_saturation": ["O", "48f", 0.4128, 0.125, 0.125], "heat_of_solution_at_saturation_eV": 4.3, "change_of_volume_Å3_per_solute_atom": -8.1}, "structure": {"origin_choice": 2, "cell": {"a": 10.164}, "sites": [["Y", "16c", 0, 0, 0], ["Ir", "16d", 0.5, 0.5, 0.5], ["O", "8a", 0.125, 0.125, 0.125], ["O", "48f", 0.4128, 0.125, 0.125]], "relaxed_in": "r²SCAN", "starting_structure": "a calculated one from the Materials Project"}, "ground_state": {"method": "r²SCAN", "program": "dft", "energy_above_hull_meV_per_atom": 0, "magnetic_order": "ferromagnetic"}, "notes_on_the_results": {"notes": ["Its heat of solution on Ir is 1.38 eV, counted from orthorhombic S₈ (space group Fddd). That is for the growth of the host that favours the solute most, with a chemical potential, counted from the element at 0 K, of −0.79 eV for Ir, in equilibrium with O₂ gas at 1000 K and 1 bar and solid Y₂O₃ from the Materials Project. The heat would be 1.58 eV on O2, 1.98 eV on Y and 4.92 eV on O1, in the growth that favours each. So those differences needn't be site preferences. The S prefers the site of Ir to that of O2 by 0.60 eV where the host is grown poorest in Ir, the site of O2 to that of Ir by 0.59 eV where it is poorest in O, and the site of Ir to that of O2 by 0.45 eV where it is poorest in Y. At saturation the heat on O2 is 4.30 eV, with chemical potentials, counted from the elements at 0 K, of −2.65 eV for S and −1.42 eV for O, in equilibrium with elemental Ir and solid Y₂O₂(SO₄) (structure by analogy). That heat depends on how stable solid Y₂O₂(SO₄) really is, for which only a predicted structure was used. The higher the heat at saturation, the less dissolves.", "With the S on Ir, relaxing moves the nearest atoms: 6 O by 0.26 Å inwards. The S stays on the site, and as nearest neighbours has 6 O at 1.75 Å. By the cell's stress and the host's bulk modulus, each atom of S would shrink the crystal by 8.1 Å³, or 68% of a mean atom's volume. For the fixed cell's strain, 0.03 eV has been taken off its energy there. For a large misfit, larger cells changed the heats by up to 0.2 eV in our three tests, and may change them by more. The S has next to no moment. It changes the crystal's net moment by −2.75 μB.", "On O2 the S would change the volume by +12.5 Å³, and has 2 Ir at 2.14 Å. On Y it would change the volume by −2.3 Å³, and has 8 O at 1.67 to 2.64 Å. On O1 it would change the volume by +13.9 Å³, and has 4 Y at 2.41 Å.", "No site between the atoms was calculated. Each cell was relaxed again after the S had been pushed 0.3 Å off its place, so that no symmetry could hold it. That lowered the cell's energy by 0.18 eV for the lone S on Y, and the results above are for that form. A lower form may still have been missed. Zero-point motion and the entropy of vibrations are left out.", "The remaining notes are on the crystal's structure and ground state.", "The Ir ions lie on a symmetry axis and, by a rough count from the net moment, may have their d level partly filled, and no run started from a Jahn–Teller distortion that alternates from ion to ion. So r²SCAN could have missed a gap that needs such a distortion, or an order of the orbitals or charges.", "Spin–orbit coupling takes the ground state's density of states at the Fermi level from 0.25 to 0.39 per eV per atom.", "Spin–orbit coupling takes the ground state's largest spin moment from 0.50 to 0.26 μB."]}, "run_times": {"this_property": ["Choice of a supercell: 3 s on 16 vCPUs (AMD EPYC).", "r²SCAN single point (22 atoms, 8×8×8 k-mesh, spin-polarised): 10 s on 16 vCPUs (AMD EPYC).", "r²SCAN single point, 7 runs (spin-polarised): from 13 s (22 atoms, 8×8×8 k-mesh) to 14 min (88 atoms, 128 k-points) on 16 vCPUs (AMD EPYC), summing to 29 min.", "r²SCAN relaxation in a fixed cell, 13 runs (88 atoms, 3×3×3 k-mesh, spin-polarised): from 50 s (5 steps) to 5.3 min (7 steps) on 16 vCPUs (AMD EPYC), summing to 33 min.", "Together these used 17 vCPU-hours.", "Its runs, timed or not, include those on the perfect crystal, but not any shared ones behind its elements' energies and its competing phases."]}}